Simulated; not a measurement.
{"formula": "Ta6O13(TeO3)2", "space_group": "P6_3/m", "property": "point defect", "of": {"defect": "Ti on Ta's site"}, "method": {"name": "r²SCAN+rVV10 supercell at one k-point, searched from several starting structures in PBEsol, corrected for its size, and set against HSE06's band edges", "program": "VASP 6.6.1, with our DFT code for the band edges and the permittivity, and pydefect 0.10.1 for the correction", "known_error": "Twenty-four acceptors' levels were 0.26 eV from measured ones on average, and mostly too deep; formation energies were 0.5 eV off for Schottky and Frenkel pairs, nearly all in halides, and a like calculation of neutral oxygen vacancies was 0.8 eV off."}, "notes": ["Charges from +3 to −1 were calculated, in a supercell of 162 atoms whose images lie 10.8 Å apart. There, at one mean-value k-point, away from Γ, VASP relaxed 15 defect structures with PBEsol, and then, with r²SCAN+rVV10, the best at each charge that the defect held. A relaxation stops, often at its first step in the second functional, once it is predicted to gain under 4 meV more in the first or 8 meV in the second, and that gain is counted. One that runs out of steps may have up to 50 meV left. The size correction (after Kumagai and Oba) uses a static permittivity of 25 to 31 by axis.", "This Ti has no valence electron left to give once the defect's charge is −1, so at +1 and +3 the further holes are on the host's atoms. Only the nearest neighbours are listed, so longer bonds may be left out.", "The remaining notes are on the crystal's structure and ground state.", "In a wide-gap oxide of Ti, V, Nb, Ta, Mo or W, the gap in r²SCAN+rVV10 is typically 0 to 15% below the measured edge of absorption, by our tests."], "caution": "Some of these results are doubtful; see the notes after them.", "structure": {"cell": {"a": 6.228, "c": 20.575}, "sites": [["Ta", "12i", 0.0015, 0.3615, 0.1588], ["Te", "4f", "1/3", "2/3", 0.5123], ["O", "4f", "1/3", "2/3", 0.1384], ["O", "4f", "1/3", "2/3", 0.6672], ["O", "6h", 0.036, 0.415, 0.25], ["O", "12i", 0.0007, 0.7536, 0.1567], ["O", "12i", 0.057, 0.6324, 0.561]], "relaxed_in": "r²SCAN+rVV10", "starting_structure": "a guess, made by putting other elements into another crystal's structure, and relaxing or resizing it with learned potentials"}, "values": {"stable_charges": null, "transition_levels": null, "formation_energy_with_fermi_level_at_valence_band_top_eV": null, "formation_energy_with_fermi_level_in_mid_gap_eV": null}, "ground_state": {"method": "r²SCAN+rVV10", "program": "our DFT code", "energy_above_hull_meV_per_atom": 0, "magnetic_order": "none"}, "notes_on_the_results": {"notes": ["The band edges are HSE06's, by our DFT code, 4.3 eV apart. Aligned by the mean electrostatic potential, HSE06's valence-band top lies 0.56 eV below r²SCAN+rVV10's, and its conduction-band bottom 0.33 eV above r²SCAN+rVV10's, whose gap is 3.44 eV with the supercell's settings. These values leave out spin–orbit coupling, which narrows the ground state's gap by 0.05 eV. Unless it is said below, a deep level stays put while those edges move, so its depth changes by that edge's shift.", "The defect's levels aren't settled, since at a charge of +2 a run didn't finish or didn't settle.", "The study goes on without counting those runs of the defect, so none of the numbers below is settled. As the Fermi level rises through the gap, the defect's charge goes from +3 to +1, then −1. (+3/+1) lies 1.14 eV above the valence-band top and 3.19 eV below the conduction-band bottom. It takes more than one electron at once (negative U), and there the charge +2 lies 0.24 eV higher. (+1/−1) lies 1.23 eV above the valence-band top and 3.10 eV below the conduction-band bottom. It takes more than one electron at once (negative U), and there the charge 0 lies 0.31 eV higher with its hole self-trapped (and its self-interaction taken out). A missing state could only deepen the acceptor level.", "At a charge of −1, it has 6 O at 1.86 to 2.09 Å, where Ta had 6 O at 1.90 to 2.05 Å. At a charge of +1, it has 5 O at 1.80 to 2.03 Å, where Ta had 6 O at 1.90 to 2.05 Å (of which 1 O is now 2.34 Å away), and lies 0.3 Å off the site. At a charge of +3, it has 5 O at 1.80 to 2.04 Å, where Ta had 6 O at 1.90 to 2.05 Å (of which 1 O is now 2.46 Å away), and lies 0.3 Å off the site.", "Formation energy, not settled: 0.56 eV with the Fermi level in mid-gap (−2.01 eV at the valence-band top and −1.60 eV at the conduction-band bottom), under the conditions of growth that favour the defect most, with chemical potentials, counted from the elements at 0 K, of −7.94 eV for Ti and −8.22 eV for Ta, in equilibrium with O₂ gas at 1000 K and 1 bar, solid TiO₂ from the Materials Project and solid TiTe₃O₈ from the Materials Project. Where the energy is below zero, the defect would form until it had moved the Fermi level.", "At a charge of 0 the defect can capture an electron from the conduction-band bottom, which frees 3.41 eV. Its luminescence isn't settled, since its levels aren't, so these numbers are only for information. The atoms then move, by 2.8 amu^½ Å in mass-weighted distance, and give 1.16 eV to phonons, so the emission peaks at 2.26 eV. Of that relaxation, 0.20 eV is the correction for the cell's size, mostly for the ions' polarisation beyond it. The motion and its forces are only those within the cell. By the forces that set off that motion, the phonons' mean energy is 63 meV, and so the Huang–Rhys factor is 18. That makes the band 0.63 eV wide at half its height in the cold, and 0.69 eV at 300 K. The two states' parabolas cross 1.1 eV up, which is the classical barrier to capture without light. Any error in HSE06's gap passes into these energies. This capture is at the level (0/−1), 0.92 eV above the valence-band top and 3.41 eV below the conduction-band bottom. That isn't among the levels above, since the state at a charge of 0 misses being stable by 0.31 eV where it comes nearest. In that state the hole traps itself. 62% of its orbital is on one O, with 17% in all on two more O nearby. The first O's 2 bonds to Ta, of 1.90 Å, lengthen by 0.12 Å.", "At a charge of +2 at least one starting structure didn't settle, or rearranged the whole cell, and is left out. Where Ti has a partly filled d or f shell, its levels are less sure, since r²SCAN misplaces such a shell."]}, "run_times": {"this_property": ["Our DFT code, r²SCAN single point, 2 runs (54 atoms): 13 s (32 k-points) and 17 s (72 k-points) on 16 vCPUs.", "Our DFT code, r²SCAN single point with band energies, 4 runs (54 atoms): from 15 s (50 k-points, bands at 4 k-points) to 25 s (32 k-points, bands at 25 k-points) on 16 vCPUs (AMD EPYC), summing to 86 s.", "Our DFT code, HSE06 single point with band energies (54 atoms, 9 k-points, bands at 3 k-points): 2.7 min on 32 vCPUs (AMD EPYC).", "Our DFT code, r²SCAN DFPT Γ-point phonons, permittivity and Born charges with their ground state (54 atoms, 32 k-points, further k-points of its own for the field's response): 5.2 min on 16 vCPUs (AMD EPYC).", "pydefect, finite-size charge corrections, 25 runs: 2 to 6 s each on 4 vCPUs, summing to 83 s.", "Its runs, timed or not, include those on the perfect crystal, and any on an element, but not those behind its hull of competing phases."]}}